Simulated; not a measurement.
{"formula": "La2CoAu", "space_group": "R-3m", "property": "optical response and colour of a metal", "method": {"name": "r²SCAN", "program": "dft", "known_error": "In our tests on 21 metals, its reflectance near 633 nm missed the measured one by 4 percentage points in the median, but by 19 to 28 in copper, TiN and AuAl₂, and in an earlier test by 38 in VN."}, "notes": ["The spectrum is that of independent particles, without local fields or spin–orbit coupling. The free electrons' damping isn't calculated, but taken as 0.1 eV. The transitions between bands are smeared by 0.1 eV, and their lifetimes, which would smooth peaks and dips, are left out.", "A reflectance is a flat surface's at normal incidence, and the colour is that of its mirror reflection in daylight. They and ε are means over polarisations. The film is free-standing and has that mean ε, and the sunlight is AM1.5G. The sphere is far smaller than the wavelength, and a value for a range is a mean over photon energy.", "r²SCAN puts the filled d bands of Au too high, so any transitions from them begin too low, in a true metal by some tenths of an eV. r²SCAN misplaces the f levels of La, so the transitions from or to them are unreliable.", "The lowest plasmon is taken as the first energy at which ε₁ rises through zero with an ε₂ under 2, or under 5 if that zero is sharp. The strongest peak of energy loss can lie far higher. Over 8 eV ε₁ often grazes zero, so the plasmon can be many eV wide, and another zero could have counted. Its energy hasn't been tested against measurement.", "The remaining notes are on the crystal's structure and ground state.", "r²SCAN puts the magnetic metals Cr, Fe and Co too low in energy beside many of their compounds, so one that has been made can seem unstable, most of all where that element is among its competing phases."], "caution": "The crystal's structure or ground state is in some doubt; see the notes after the results.", "structure": {"cell": {"a": 4.08, "c": 21.887}, "sites": [["La", "6c", 0, 0, 0.2633], ["Co", "3a", 0, 0, 0], ["Au", "3b", 0, 0, 0.5]], "relaxed_in": "r²SCAN", "starting_structure": "a calculated one from the Alexandria database"}, "values": {"unscreened_plasma_energy_of_free_electrons_eV": 3.33, "least_unscreened_plasma_energy_over_polarisations_eV": 3.17, "polarisation_of_plasmon_and_onset": "along c", "lowest_plasmon_eV": 11.42, "interband_onset_eV": null, "reflectance_percent": {"450 nm": 62, "550 nm": 65, "633 nm": 62, "650 nm": 63}, "permittivity_at_633_nm": {"ε1": -7.0, "ε2": 24}, "interband_ε2": {"0.5 eV": 58, "0.75 eV": 32, "1 eV": 28, "1.25 eV": 40, "1.5 eV": 36, "2 eV": 24, "3 eV": 8.7, "5 eV": 5.1}, "plasmonic_quality_−ε1/ε2_at_633_nm": 0.29, "colour_CIELAB": {"L*": 84, "a*": -3, "b*": 2, "C*": 4}, "sunlight_absorbed_by_an_opaque_piece_percent": 38, "daylight_through_a_10_nm_film_percent": 20, "width_of_hyperbolic_range_eV": 0.0, "absorption_of_a_small_sphere_in_water_um2_per_um3": {"400 to 700 nm": 18, "700 to 1350 nm": 4.0}, "mean_interband_ε2_from_800_to_2500_nm": 36}, "ground_state": {"method": "r²SCAN", "program": "dft", "energy_above_hull_meV_per_atom": 191, "magnetic_order": "none"}, "notes_on_the_results": {"notes": ["The free electrons' plasma energy is 3.33 eV (3.2 across c and 3.6 along c). The plasmon is given for light polarised along c, where the crystal conducts best. That polarisation's ε₁ first rises through zero at 0.76 eV, but with an ε₂ of 34 that is too damped to count as a plasmon. The lowest zero that is sharp, or has little loss, is the plasmon at 11.42 eV.", "Up to 8 eV, the mean ε₂ of the transitions between bands has local peaks of 40 at 1.3 eV and 6.6 at 5.8 eV. For light polarised along c, the ε₂ of the transitions between bands is already over 1 at 0.3 eV, the lowest energy that is looked at, so no onset is given. A clear window, in which it stays under 1 just above the plasmon, is looked for only where the plasmon lies under 5 eV.", "At 633 nm, by axis, ε is −9.4 + 27i across c and −2.3 + 19i along c. Depending on the polarisation, it reflects 65% across c and 55% along c, a contrast of 10 points.", "The absorption of a small sphere of it in water has no strong, clear peak between 0.5 and 5 eV, but rises to 78 μm² per μm³ by 5 eV. The sphere's plasmon needs ε₁ near −3.5 and a small ε₂.", "From 4.91 eV to 5.23 eV, ε₁ is negative for one polarisation and positive for another, and that is the widest of several such stretches. But to count as hyperbolic it has to be larger in size than ε₂ in both, and no such range is 0.05 eV wide. Within that stretch it comes nearest at 5.08 eV, where ε is −1.2 + 5.3i across c and 0.79 + 5.5i along c.", "The remaining notes are on the crystal's structure and ground state.", "Another structure of this formula, one built by analogy in space group Fm-3m, lies 29 meV per atom below the crystal."]}, "run_times": {"this_property": ["r²SCAN single point with independent-particle optics (4 atoms, 578 k-points, 289-point k-mesh for the optics, 89 bands, k·p interpolation between the k-points): 45 s on 4 vCPUs (Intel Xeon)."]}}